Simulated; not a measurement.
{"formula": "CaIr2Ga9", "space_group": "P6/mmm", "property": "Bader charges", "method": {"name": "r²SCAN, with Bader's analysis of the density", "program": "our DFT code", "known_error": "In our tests on over 100 crystals, our DFT code's and VASP's mean charges of an element differed by 0.01 e in the median, and by about 0.3 e at most, in perchlorates, where our DFT code's match a calculation with all the electrons."}, "notes": ["Sites are numbered by element in the order of the structure's list, and are given only where an element's atoms differ by 0.05 e or more.", "A Bader charge is not an oxidation state: in a salt it's usually smaller, and in an alloy it also counts how the atoms share the space.", "Our own script averages the atoms' charges, and gives any maximum of the density on a bond between two like atoms of a non-metal or metalloid to those atoms.", "Electrons between the atoms, as in an electride, count as an atom's unless the density has a maximum there.", "The values leave out spin–orbit coupling."], "values": {"mean_charges_e": {"Ca": 1.44, "Ir": -1.42, "Ga": 0.16}, "charges_of_unlike_sites_e": {"Ga1": 0.45, "Ga2": 0.01}, "mean_basin_volumes_Å3": {"Ca": 16.2, "Ir": 21.3, "Ga": 17.9}}, "structure": {"cell": {"a": 8.129, "c": 3.835}, "sites": [["Ca", "1a", 0, 0, 0], ["Ir", "2c", "1/3", "2/3", 0], ["Ga", "3f", 0.5, 0, 0], ["Ga", "6m", 0.1997, 0.3994, 0.5]], "relaxed_in": "r²SCAN", "starting_structure": "a calculated one from the Alexandria database"}, "ground_state": {"method": "r²SCAN", "program": "our DFT code", "energy_above_hull_meV_per_atom": 53, "magnetic_order": "none"}, "run_times": {"this_property": ["Our DFT code, r²SCAN single point with Bader charges (12 atoms, 468 k-points): 56 s on 4 vCPUs (Intel Xeon)."]}}